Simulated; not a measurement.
{"formula": "MgZn2O3", "space_group": "Cc", "property": "effective masses", "method": {"name": "r²SCAN without spin–orbit coupling or phonons, as the bare bands' conductivity masses, averaged over each edge's carriers at 300 K", "program": "The DFT code and BoltzTraP2 26.3.1", "known_error": "In our tests against HSE06 with spin–orbit coupling, r²SCAN's mean masses were 8% off for the electrons of 12 semiconductors and 13% off for the holes of nine, which were mostly too light."}, "notes": ["A carrier's mass is the harmonic mean over directions.", "The distance to the next band is the least at one k-point, among the states within 0.1 eV of the edge.", "The remaining notes are on the crystal's structure and ground state.", "The gap of an oxide of Zn, Cd, In or tetravalent Sn in r²SCAN is often half the real one."], "caution": "The crystal's structure or ground state is in some doubt; see the notes after the results.", "values": {"electron_mass_mₑ": 0.28, "electron_masses_by_direction_mₑ": {"at 3° from the normal to the ab plane": 0.28, "at 3° from a": 0.28, "along b": 0.28}, "electron_density_of_states_mass_mₑ": 0.27, "effective_density_of_conduction_states_at_300_K_per_cm3": 3.6e+18, "conduction_bottom_at": "Γ", "distance_to_the_next_conduction_band_eV": 4.75, "hole_mass_mₑ": 2.2, "hole_masses_by_direction_mₑ": {"at 5° from the normal to the ab plane": 1.4, "along b": 3.2, "at 5° from a": 3.2}, "hole_density_of_states_mass_mₑ": 3.6, "effective_density_of_valence_states_at_300_K_per_cm3": 1.7e+20, "valence_top_at": "Γ", "distance_to_the_next_valence_band_eV": 0.0}, "structure": {"cell": {"a": 5.576, "b": 9.65, "c": 5.587, "beta": 109.62}, "sites": [["Mg", "4a", 0, 0.0844, 0], ["Zn", "4a", 0.0005, 0.2495, 0.5022], ["Zn", "4a", 0.0031, 0.4174, 0.0023], ["O", "4a", 0.3742, 0.0837, 0.1265], ["O", "4a", 0.377, 0.25, 0.6264], ["O", "4a", 0.3783, 0.4184, 0.1275]], "relaxed_in": "r²SCAN", "starting_structure": "a calculated one from the Alexandria database"}, "ground_state": {"method": "r²SCAN", "program": "dft", "energy_above_hull_meV_per_atom": 47, "magnetic_order": "none"}, "notes_on_the_results": {"notes": ["The remaining notes are on the crystal's structure and ground state.", "Learned potentials relaxed some other structures of this formula and put them higher, and DFT didn't calculate them, so one may still be lower."]}, "run_times": {"this_property": ["r²SCAN single point with band energies, 5 runs (12 atoms, 4×4×4 k-mesh): from 7 s (bands at 129 k-points) to 13 s (bands at 267 k-points) on 16 vCPUs (AMD EPYC), summing to 54 s.", "BoltzTraP2, band interpolation and Boltzmann transport (12 atoms, 5 bands, 653 irreducible k-points): 10 s on 4 vCPUs (Intel Xeon).", "Together these used 15 vCPU-minutes."]}}